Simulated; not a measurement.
{"formula": "Pb2ZrTiO6", "space_group": "R3m", "property": "a dopant's or impurity's charge states, levels and formation energy", "of": {"defect": "Ru on Pb's site", "site": ["Pb", "3a", 0, 0, 0]}, "series": ["Guests on Pb's site in Pb2ZrTiO6 (R3m)", "Ru on Pb's site in different crystals"], "results": {"r²SCAN": {"method": {"name": "r²SCAN supercell at one k-point, searched from several starting structures in PBEsol, corrected for its size, and set against HSE06's band edges", "program": "VASP 6.6.1 for the supercells and the alignment of the band edges, and our DFT code for the host's permittivities, gap in HSE06 and competing phases, with our own scripts for the search, the relaxations and the size correction", "known_error": "As it's run here, against 33 measured levels of 4d and 5d metals on a site (21 in Si or Ge), this method was 0.18 eV off on average, or 14% of the gap (35% at worst), and mostly too high, where guessing mid-gap is 26% off. Any that it didn't find in the gap (5) count as at its edge. That passed our mark. The tests of the method as it's run here weren't blind: the calculation, and our rules for which values count, were refined after results on those cases had been seen, though nothing was fitted to them. Formation energies were checked only for 8 interstitial 3d metals in Si, and were 0.43 eV (16%) from measured ones on average, and mostly too low.", "formation_energies": "They are VASP's, and aren't shifted to our DFT code's, since no repeat in that code gave one. Only one of the host's elements is set by our DFT code's formation energy of the host. VASP's PAW files here are lighter, and on 247 binary compounds such files' formation energies differed from our DFT code's by 2% on average, but by up to 0.6 eV an ion in oxides."}, "values": {"stable_charges": null, "transition_levels": null, "formation_energy_with_fermi_level_at_valence_band_top_eV": null, "formation_energy_with_fermi_level_in_mid_gap_eV": null}}, "HSE06": {"method": {"name": "HSE06 supercell at one k-point, with the atoms relaxed from where r²SCAN left them after a search in PBEsol, and also from where the other hybrid did, and corrected for its size", "program": "Our DFT code, after the semilocal runs in VASP 6.6.1, with our own scripts for the search, the relaxations and the size correction", "known_error": "As it's run here, against 33 measured levels of 4d and 5d metals on a site (21 in Si or Ge), this method was 0.12 eV off on average, or 10% of the gap (32% at worst), and mostly too high, where guessing mid-gap is 26% off. Any that it didn't find in the gap (6) count as at its edge. That passed our mark. The tests of the method as it's run here weren't blind: the calculation, and our rules for which values count, were refined after results on those cases had been seen, though nothing was fitted to them."}, "values": {"stable_charges": null, "transition_levels": null}}, "DD-RSH-CAM": {"method": {"name": "DD-RSH-CAM supercell at one k-point, with the atoms relaxed from where r²SCAN left them after a search in PBEsol, and also from where the other hybrid did, and corrected for its size", "program": "Our DFT code, after the semilocal runs in VASP 6.6.1, with our own scripts for the search, the relaxations and the size correction", "known_error": "As it's run here, against 31 measured levels of 4d and 5d metals on a site (21 in Si or Ge), this method was 0.17 eV off on average, or 13% of the gap (32% at worst), and mostly too high, where guessing mid-gap is 25% off. Any that it didn't find in the gap (6) count as at its edge. That passed our mark. It gave no value for 2 more. The tests of the method as it's run here weren't blind: the calculation, and our rules for which values count, were refined after results on those cases had been seen, though nothing was fitted to them."}, "values": {"stable_charges": null, "transition_levels": null}}}, "explaining_quantities": {"about": "These are for the first supercell, and the charges that came out stable, except those whose energy is only an estimate. Each functional relaxes from the last one's structure, and stops once it's predicted to gain under 8 meV more (16 in r²SCAN, after its first step), so distances may be a few hundredths of an Å off its own minimum, or still the last one's. One k-point can split bonds that should be equal, by as much as 6% for a soft centre in a narrow gap, and so a splitting of that size doesn't show a real distortion. A guest's move off its site may be false too. Orbitals are Kohn–Sham ones at the supercell's one k-point, which misses the band edges, and count from that functional's own valence-band top with no correction for the cell's charge, so they aren't transition levels. The nearest atoms needn't all be bonded.", "host_band_edges_on_r²SCAN's_structure_with_the_mean_potentials_aligned": {"r²SCAN": {"valence_band_top_eV": 0.0, "conduction_band_bottom_eV": 2.99}, "HSE06": {"valence_band_top_eV": -0.43, "conduction_band_bottom_eV": 3.45}}, "r²SCAN": {"moments_and_shares": "within VASP's atomic spheres", "nearest_atoms_of_the_replaced_atom_Å": {"O": [2.47, 2.47, 2.47, 2.91, 2.91, 2.91, 2.92, 2.92, 2.93]}, "by_charge": {"+5": {"is_settled": false, "nearest_atoms_Å": {"O": [1.64, 1.87, 1.88, 1.89, 1.9, 3.22], "Zr": [3.19, 3.2], "Ti": [3.22]}, "guest_off_its_site_Å": 1.02, "largest_move_of_a_host_atom_Å": 2.84, "the_cell's_moment_μB": 1, "moment_on_the_guest_μB": 0.62, "highest_filled_orbital": {"eV": -0.21, "percent_on_the_guest": 4}, "lowest_empty_orbital": {"eV": -0.15, "percent_on_the_guest": 58}}, "+4": {"is_settled": false, "nearest_atoms_Å": {"O": [1.63, 1.92, 1.93, 1.93, 1.94, 3.21], "Zr": [3.16, 3.18], "Ti": [3.19]}, "guest_off_its_site_Å": 0.96, "largest_move_of_a_host_atom_Å": 2.82, "the_cell's_moment_μB": 0, "highest_filled_orbital": {"eV": -0.16, "percent_on_the_guest": 61}, "lowest_empty_orbital": {"eV": 1.54, "percent_on_the_guest": 55}}, "+2": {"is_settled": false, "nearest_atoms_Å": {"O": [1.91, 1.95, 1.97, 2.07, 2.07, 3.37, 3.41], "Zr": [2.86], "Ti": [2.93]}, "guest_off_its_site_Å": 0.86, "largest_move_of_a_host_atom_Å": 0.64, "the_cell's_moment_μB": 2, "moment_on_the_guest_μB": 1.52, "highest_filled_orbital": {"eV": 0.52, "percent_on_the_guest": 70}, "lowest_empty_orbital": {"eV": 1.34, "percent_on_the_guest": 74}}, "+1": {"is_settled": false, "nearest_atoms_Å": {"O": [1.95, 1.96, 1.97, 1.97], "Pb": [2.98], "Zr": [3.04, 3.04], "Ti": [3.05, 3.12]}, "guest_off_its_site_Å": 1.3, "largest_move_of_a_host_atom_Å": 0.33, "the_cell's_moment_μB": 3, "moment_on_the_guest_μB": 2.33, "highest_filled_orbital": {"eV": 0.81, "percent_on_the_guest": 65}, "lowest_empty_orbital": {"eV": 1.94, "percent_on_the_guest": 73}}, "0": {"is_settled": false, "nearest_atoms_Å": {"O": [2.02, 2.03, 2.07, 2.07], "Ti": [2.88, 3.16], "Zr": [2.92]}, "guest_off_its_site_Å": 1.36, "largest_move_of_a_host_atom_Å": 0.35, "the_cell's_moment_μB": 2, "moment_on_the_guest_μB": 1.73, "highest_filled_orbital": {"eV": 1.03, "percent_on_the_guest": 67}, "lowest_empty_orbital": {"eV": 2.21, "percent_on_the_guest": 78}}, "-1": {"is_settled": false, "nearest_atoms_Å": {"O": [2.05, 2.08, 2.11, 2.12], "Pb": [2.76], "Zr": [2.83, 2.84], "Ti": [2.87, 3.08]}, "guest_off_its_site_Å": 1.53, "largest_move_of_a_host_atom_Å": 0.39, "the_cell's_moment_μB": 1, "moment_on_the_guest_μB": 0.94, "highest_filled_orbital": {"eV": 1.49, "percent_on_the_guest": 77}, "lowest_empty_orbital": {"eV": 2.51, "percent_on_the_guest": 80}}, "-2": {"is_settled": false, "nearest_atoms_Å": {"O": [2.1, 2.11, 2.12, 2.13], "Pb": [2.62], "Ti": [2.8, 2.87], "Zr": [2.83, 2.91]}, "guest_off_its_site_Å": 1.99, "largest_move_of_a_host_atom_Å": 0.53, "the_cell's_moment_μB": 0, "highest_filled_orbital": {"eV": 1.78, "percent_on_the_guest": 79}, "lowest_empty_orbital": {"eV": 3.05, "percent_on_the_guest": 1}}}}, "HSE06": {"moments_and_shares": "Hirshfeld's and Voronoi's, in our DFT code", "nearest_atoms_of_the_replaced_atom_Å": {"O": [2.42, 2.43, 2.43, 2.92, 2.92, 2.92, 2.93, 2.93, 2.93]}, "by_charge": {"+5": {"is_settled": false, "nearest_atoms_Å": {"O": [1.6, 1.9, 1.91, 1.91, 1.91], "Zr": [3.14, 3.17], "Ti": [3.17, 3.21]}, "guest_off_its_site_Å": 0.97, "largest_move_of_a_host_atom_Å": 2.81, "the_cell's_moment_μB": 1, "moment_on_the_guest_μB": 0.0, "highest_filled_orbital": {"eV": -0.18, "percent_on_the_guest": 0}, "lowest_empty_orbital": {"eV": 1.0, "percent_on_the_guest": 0}}, "+4": {"is_settled": false, "nearest_atoms_Å": {"O": [1.6, 1.9, 1.91, 1.91, 1.91], "Zr": [3.15, 3.17], "Ti": [3.19, 3.21]}, "guest_off_its_site_Å": 0.98, "largest_move_of_a_host_atom_Å": 2.81, "the_cell's_moment_μB": 0, "highest_filled_orbital": {"eV": -0.22, "percent_on_the_guest": 0}, "lowest_empty_orbital": {"eV": 2.61, "percent_on_the_guest": 46}}, "+1": {"is_settled": false, "nearest_atoms_Å": {"O": [1.94, 1.94, 1.96, 1.96], "Pb": [3.01], "Zr": [3.04, 3.05], "Ti": [3.05, 3.14]}, "guest_off_its_site_Å": 1.31, "largest_move_of_a_host_atom_Å": 0.33, "the_cell's_moment_μB": 3, "moment_on_the_guest_μB": 2.31, "highest_filled_orbital": {"eV": 0.66, "percent_on_the_guest": 55}, "lowest_empty_orbital": {"eV": 3.08, "percent_on_the_guest": 61}}, "0": {"is_settled": false, "nearest_atoms_Å": {"O": [2.02, 2.02, 2.06, 2.06], "Ti": [2.92, 3.14], "Zr": [2.93, 2.95], "Pb": [2.98]}, "guest_off_its_site_Å": 1.37, "largest_move_of_a_host_atom_Å": 0.31, "the_cell's_moment_μB": 2, "moment_on_the_guest_μB": 1.7, "highest_filled_orbital": {"eV": 0.94, "percent_on_the_guest": 60}, "lowest_empty_orbital": {"eV": 3.49, "percent_on_the_guest": 62}}, "-1": {"is_settled": false, "nearest_atoms_Å": {"O": [2.04, 2.07, 2.1, 2.11], "Pb": [2.78], "Zr": [2.81, 2.83], "Ti": [2.87, 3.09]}, "guest_off_its_site_Å": 1.51, "largest_move_of_a_host_atom_Å": 0.36, "the_cell's_moment_μB": 1, "moment_on_the_guest_μB": 0.91, "highest_filled_orbital": {"eV": 1.49, "percent_on_the_guest": 59}, "lowest_empty_orbital": {"eV": 3.8, "percent_on_the_guest": 58}}, "-2": {"is_settled": false, "nearest_atoms_Å": {"O": [2.11, 2.11, 2.12, 2.12], "Pb": [2.56], "Ti": [2.79, 2.88], "Zr": [2.81, 2.9]}, "guest_off_its_site_Å": 2.04, "largest_move_of_a_host_atom_Å": 0.54, "the_cell's_moment_μB": 0, "highest_filled_orbital": {"eV": 1.76, "percent_on_the_guest": 52}, "lowest_empty_orbital": {"eV": 3.95, "percent_on_the_guest": 1}}}}, "DD-RSH-CAM": {"moments_and_shares": "Hirshfeld's and Voronoi's, in our DFT code", "nearest_atoms_of_the_replaced_atom_Å": {"O": [2.4, 2.41, 2.41, 2.93, 2.93, 2.93, 2.94, 2.94, 2.94]}, "by_charge": {"+5": {"is_settled": false, "nearest_atoms_Å": {"O": [1.59, 1.89, 1.9, 1.9, 1.9], "Zr": [3.14, 3.16], "Ti": [3.15, 3.22]}, "guest_off_its_site_Å": 1.0, "largest_move_of_a_host_atom_Å": 2.8, "the_cell's_moment_μB": 1, "moment_on_the_guest_μB": 0.0, "highest_filled_orbital": {"eV": -0.18, "percent_on_the_guest": 0}, "lowest_empty_orbital": {"eV": 1.74, "percent_on_the_guest": 0}}, "+4": {"is_settled": false, "nearest_atoms_Å": {"O": [1.58, 1.89, 1.9, 1.9, 1.9], "Zr": [3.15, 3.17], "Ti": [3.17, 3.22]}, "guest_off_its_site_Å": 1.0, "largest_move_of_a_host_atom_Å": 2.79, "the_cell's_moment_μB": 0, "highest_filled_orbital": {"eV": -0.22, "percent_on_the_guest": 0}, "lowest_empty_orbital": {"eV": 3.15, "percent_on_the_guest": 46}}, "+1": {"is_settled": false, "nearest_atoms_Å": {"O": [1.94, 1.94, 1.95, 1.96], "Pb": [3.02], "Ti": [3.03, 3.14], "Zr": [3.04, 3.06]}, "guest_off_its_site_Å": 1.32, "largest_move_of_a_host_atom_Å": 0.34, "the_cell's_moment_μB": 3, "moment_on_the_guest_μB": 2.39, "highest_filled_orbital": {"eV": 0.59, "percent_on_the_guest": 53}, "lowest_empty_orbital": {"eV": 3.83, "percent_on_the_guest": 58}}, "0": {"is_settled": false, "nearest_atoms_Å": {"O": [2.02, 2.02, 2.05, 2.05], "Zr": [2.93, 2.94], "Ti": [2.94, 3.13], "Pb": [3.0]}, "guest_off_its_site_Å": 1.35, "largest_move_of_a_host_atom_Å": 0.3, "the_cell's_moment_μB": 2, "moment_on_the_guest_μB": 1.76, "highest_filled_orbital": {"eV": 0.9, "percent_on_the_guest": 61}, "lowest_empty_orbital": {"eV": 4.36, "percent_on_the_guest": 52}}, "-1": {"is_settled": false, "nearest_atoms_Å": {"O": [2.05, 2.06, 2.09, 2.1], "Pb": [2.79], "Zr": [2.8, 2.83], "Ti": [2.88, 3.09]}, "guest_off_its_site_Å": 1.52, "largest_move_of_a_host_atom_Å": 0.32, "the_cell's_moment_μB": 1, "moment_on_the_guest_μB": 0.94, "highest_filled_orbital": {"eV": 1.64, "percent_on_the_guest": 60}, "lowest_empty_orbital": {"eV": 4.64, "percent_on_the_guest": 36}}, "-2": {"is_settled": false, "nearest_atoms_Å": {"O": [2.11, 2.11, 2.11, 2.12], "Pb": [2.56], "Zr": [2.78, 2.9], "Ti": [2.81, 2.88]}, "guest_off_its_site_Å": 2.07, "largest_move_of_a_host_atom_Å": 0.55, "the_cell's_moment_μB": 0, "highest_filled_orbital": {"eV": 1.93, "percent_on_the_guest": 52}, "lowest_empty_orbital": {"eV": 4.59, "percent_on_the_guest": 0}}}}}, "structure": {"host": {"relaxed_in": "r²SCAN", "relaxed_by": "our DFT code", "cell": {"a": 5.734, "c": 14.243}, "sites": [["Pb", "3a", 0, 0, 0], ["Pb", "3a", 0, 0, 0.4975], ["Zr", "3a", 0, 0, 0.7297], ["Ti", "3a", 0, 0, 0.2297], ["O", "9b", 0.1667, 0.8333, 0.2936], ["O", "9b", 0.1768, 0.8232, 0.7988]], "starting_structure": "a calculated one from the Materials Project"}, "defect_in_r²SCAN": {"supercell_vectors_Å": [[5.734, -6.621, -4.748], [-2.867, 8.276, -4.748], [5.734, 6.621, 4.748]], "the_16_nearest_atoms_from_the_guest_by_charge_Å": {"+5, not settled": [["O", -0.01, -1.32, -0.98], ["O", -1.24, 1.22, -0.68], ["O", 1.24, 1.22, -0.69], ["O", 1.2, -0.27, 1.44], ["O", -1.23, -0.31, 1.42], ["Zr", -3.06, 0.68, 0.59], ["Zr", 3.06, 0.75, 0.6], ["Ti", -0.06, 2.53, -1.99], ["O", 2.96, -1.0, -0.8], ["Ti", -0.02, -0.86, 3.11], ["O", -3.05, -0.98, -0.82], ["Pb", 0.08, 2.75, 1.9], ["O", 0.07, 0.9, -3.22], ["O", -0.01, 3.8, -0.64], ["O", -1.49, -3.52, -0.79], ["O", 1.5, -1.83, -3.16]], "+4, not settled": [["O", -0.01, -1.32, -0.95], ["O", -1.23, 1.31, -0.65], ["O", 1.21, -0.21, 1.49], ["O", 1.26, 1.31, -0.68], ["O", -1.23, -0.25, 1.48], ["Zr", -3.02, 0.73, 0.61], ["Zr", 3.02, 0.8, 0.62], ["Ti", -0.05, 2.55, -1.91], ["O", 2.97, -0.95, -0.78], ["Ti", -0.02, -0.79, 3.12], ["O", -3.04, -0.93, -0.8], ["O", 0.07, 0.93, -3.21], ["Pb", 0.07, 2.79, 1.91], ["O", -1.5, -3.49, -0.77], ["O", 1.48, -3.53, -0.79], ["O", 1.51, -1.79, -3.14]], "+2, not settled": [["O", -0.92, 0.51, 1.59], ["O", -1.73, -0.48, -0.77], ["O", 1.59, 0.56, 1.02], ["O", -0.5, 1.86, -0.77], ["O", 0.34, -1.67, 1.18], ["Zr", -2.47, 1.41, 0.34], ["Ti", 0.59, -0.36, 2.85], ["O", -0.81, -3.06, -1.17], ["O", 2.23, 2.28, -1.2], ["Pb", 0.43, 3.05, 1.66], ["Pb", -2.31, -2.07, 1.76], ["Zr", 0.6, -3.53, 0.33], ["Ti", 0.72, 2.96, -1.98], ["Zr", 3.42, 1.33, 0.32], ["Ti", -2.27, -2.06, -2.05], ["O", 0.49, 1.47, -3.37]], "+1, not settled": [["O", 0.18, 1.44, 1.3], ["O", -1.1, -0.91, 1.34], ["O", 1.56, 0.65, -1.02], ["O", 0.25, -1.7, -0.98], ["Pb", 2.04, -1.14, 1.85], ["Zr", -1.09, -2.8, 0.4], ["Zr", 1.9, 2.34, 0.4], ["Ti", 1.92, -1.09, -2.11], ["Ti", -1.1, 0.67, 2.84], ["O", -2.58, 1.33, 1.71], ["O", -2.62, -1.98, -0.93], ["O", 0.44, -0.35, -3.37], ["O", 0.46, 3.25, -1.0], ["O", 0.44, -0.19, 3.66], ["O", 3.16, -1.81, -0.93], ["O", 3.25, 1.35, 1.51]], "0, not settled": [["O", -1.16, -0.87, 1.41], ["O", 0.09, 1.46, 1.4], ["O", 0.24, -1.79, -1.0], ["O", 1.65, 0.69, -1.04], ["Ti", 1.79, -1.02, -2.01], ["Zr", 1.75, 2.3, 0.43], ["Pb", 1.98, -1.12, 1.89], ["Zr", -1.13, -2.7, 0.44], ["Ti", -1.15, 0.69, 2.86], ["O", 0.37, -0.29, -3.31], ["O", 0.38, 3.24, -1.0], ["O", -2.67, -1.94, -0.92], ["O", -2.68, 1.35, 1.75], ["O", 3.11, -1.81, -0.92], ["O", 0.36, -0.18, 3.72], ["O", 3.16, 1.37, 1.53]], "-1, not settled": [["O", -1.33, -0.79, 1.34], ["O", 1.55, 0.74, -1.17], ["O", -0.06, 1.62, 1.35], ["O", 0.14, -1.75, -1.2], ["Pb", 1.89, -1.02, 1.73], ["Zr", -1.17, -2.56, 0.29], ["Zr", 1.6, 2.32, 0.31], ["Ti", 1.68, -0.96, -2.12], ["Ti", -1.22, 0.78, 2.72], ["O", 0.27, -0.19, -3.45], ["O", 0.28, 3.29, -1.13], ["O", -2.78, -1.86, -1.05], ["O", -2.82, 1.45, 1.64], ["O", 0.26, -0.11, 3.6], ["O", 3.0, -1.75, -1.03], ["O", 3.04, 1.44, 1.42]], "-2, not settled": [["O", -0.12, -1.72, -1.19], ["O", 1.43, 0.94, -1.24], ["O", 0.05, 1.74, 1.21], ["O", -1.49, -0.95, 1.19], ["Pb", -1.88, 1.13, -1.44], ["Ti", 1.16, 2.54, -0.17], ["Zr", 1.17, -0.71, -2.48], ["Ti", -1.65, -2.35, -0.1], ["Zr", -1.63, 0.94, 2.21], ["O", -0.3, 3.26, -1.26], ["O", 2.85, 1.93, 0.84], ["O", 2.8, -1.65, -1.43], ["O", -0.27, -3.44, 0.88], ["O", -3.04, 1.7, 0.83], ["O", -2.96, -1.57, -1.35], ["O", -0.33, 0.03, 3.66]]}}}, "notes": {"on all the methods": ["Charges from +5 to −2 were calculated, in a supercell of 60 atoms whose images lie 10.0 Å apart. There, at one mean-value k-point, away from Γ, VASP relaxed 112 defect structures with PBEsol, and then, with r²SCAN, the best at each charge that the defect held. A relaxation stops, often at its first step in the second functional, once it is predicted to gain under 4 meV more in the first or 8 meV in the second (16 after its first step), and that gain is counted. One that runs out of steps may have up to 50 meV left. The size correction (after Kumagai and Oba) uses a static permittivity of 30 to 177 by axis. Each of two sites of Pb had its own search through the charges. The numbers here are for the site Pb1, on which the defect costs least in PBEsol at a charge of 0.", "The levels on the other site are only for information, and are from r²SCAN's energies, counted from HSE06's valence-band top. On Pb2 it costs as much in mid-gap, and has (+4/+2) at 1.14 eV; (+2/+1) at 1.17 eV; (+1/0) at 2.01 eV; (0/−1) at 2.31 eV; (−1/−2) at 2.55 eV.", "At a charge of −2 it has moved so far that it is really an interstitial beside a vacancy.", "An electron that might trap itself beside it wasn't sought.", "Only the nearest neighbours are listed, so longer bonds may be left out.", "An element's sites are numbered in the order in which the structure lists them.", "Every value leaves out spin–orbit coupling, which in r²SCAN narrows the host's gap by 0.03 eV (1%).", "The host was relaxed with its symmetry kept. On a coarser k-mesh that both codes took, VASP's gap with the supercell's PAW files differs from our DFT code's in HSE06 by −0.056 eV (−1.4%), and in DD-RSH-CAM by +0.013 eV (+0.3%). The conduction-band bottom is set by our DFT code's gap, so depths below it from VASP's cells would change by as much against VASP's own.", "DD-RSH-CAM's share of exact exchange comes from the electronic permittivity in r²SCAN, and wasn't made self-consistent. Fitted to the screening in the random-phase approximation on r²SCAN's bands, its inverse range is 1.40 Å⁻¹.", "The search can miss a lower structure. In the quickest 59 settled defects of a random sample, twelve further random starting structures at each charge that they held lowered the least energy at some Fermi level by over 0.1 eV in 8, in r²SCAN's first supercell, and by up to 1.3 eV (26% of that gap). This record's search had no such random structures.", "To scale any error here, 0.1 eV is 2.6% of this crystal's gap in HSE06. The tests and other runs of ours that the methods' notes cite mostly used earlier builds of the programs."], "on r²SCAN": ["The band edges are HSE06's, by our DFT code, 3.9 eV apart, with the top placed by VASP. Aligned by the mean electrostatic potential, HSE06's valence-band top lies 0.43 eV below r²SCAN's, and its conduction-band bottom 0.46 eV above r²SCAN's, whose gap is 2.99 eV with the supercell's settings. Unless it is said below, a deep level stays put while those edges move, so its depth changes by that edge's shift.", "The defect's levels aren't settled, since at a charge of +4 a rearrangement reached the far half of the cell. Started from the same rearrangement, the perfect supercell gains nothing that matters in PBEsol, so the rearrangement is the defect's own, and reaches too far for this cell.", "The study goes on without counting those runs of the defect, so none of the numbers below is settled.", "At a charge of 0, with two unpaired electrons and 84% of the atoms' spin on one Ru, it has 4 O at 2.02 to 2.07 Å, where Pb had 9 O at 2.44 to 2.92 Å (of which 5 O are now 3.41 to 4.30 Å away), and lies 1.4 Å off the site. At a charge of −1, with one unpaired electron and 84% of the atoms' spin on one Ru, it has 4 O at 2.05 to 2.12 Å, where Pb had 9 O at 2.44 to 2.92 Å (of which 5 O are now 3.49 to 4.44 Å away), and lies 1.5 Å off the site. At a charge of +1, with three unpaired electrons and 80% of the atoms' spin on one Ru, it has 4 O at 1.96 Å, where Pb had 9 O at 2.44 to 2.92 Å (of which 5 O are now 3.36 to 4.22 Å away), and lies 1.3 Å off the site. At a charge of +2, with two unpaired electrons and 80% of the atoms' spin on one Ru, it has 5 O at 1.91 to 2.07 Å, where Pb had 9 O at 2.44 to 2.92 Å (of which 4 O are now 3.37 to 3.78 Å away), and lies 0.9 Å off the site. At a charge of −2, it has 4 O at 2.10 to 2.13 Å, where Pb had 9 O at 2.44 to 2.92 Å (of which 7 O are now 3.54 to 4.38 Å away), and lies 2.0 Å off the site.", "Where the energy is below zero, the defect would form until it had moved the Fermi level. These energies put the crystal 31 meV per atom above its competing phases of other formulas, so it is taken as level with them, which narrows the chemical potentials' range or fixes them.", "At a charge of 0 the defect can capture a hole from the valence-band top, which frees 1.99 eV. Its luminescence isn't settled, since its levels aren't, so these numbers are only for information. The atoms then move, by 3.6 amu^½ Å in mass-weighted distance, and give 1.07 eV to phonons, so the emission peaks at 0.92 eV. Of that relaxation, 0.30 eV is the correction for the cell's size, mostly for the ions' polarisation beyond it. The motion and its forces are only those within the cell. By the forces that set off that motion, the phonons' mean energy is 46 meV, and so the Huang–Rhys factor is 23. That makes the band 0.52 eV wide at half its height in the cold, and 0.62 eV at 300 K. The two states' parabolas cross 0.20 eV up, which is the classical barrier to capture without light. Any error in HSE06's gap passes into these energies.", "At a charge of +4, +2 and 0 at least one starting structure didn't settle, or moved atoms too far out for this cell, and is left out. Where Ru has a partly filled d or f shell, its levels are less sure, since r²SCAN misplaces such a shell. That near the valence-band top, and at so high a charge, (+5/+4) may not lie in the gap at all, given the error of the correction for the cell's size. At a charge of +5 the correction for the cell's size is −0.2 eV. It takes the charge as a point, and hasn't been tested here at so high a charge, so what rests on that state is less sure than usual. The search stops at a charge of +5, though the defect may have more electrons to lose. So a level may be missing, and the formation energy too high where the Fermi level is low. Runs beyond it were made, but some didn't settle or moved atoms too far out for this cell.", "These further numbers aren't settled. Another state at a charge of +4 isn't counted, since a rearrangement reached the far half of the cell. If it is counted, then by r²SCAN's own states, at +5, +4, +3, +2, +1, 0, −1 and −2, (+4/+1) lies 1.23 eV above the valence-band top.", "The chemical potentials rest on energies at 0 K in r²SCAN, by our DFT code, of the elements, the host and any competing phases, each relaxed within its symmetry and searched for lower magnetic states in small cells. Those phases were picked from lists of known and predicted crystals by earlier calculations and learned potentials' estimates, so one may have been missed. Unmeasured cells that seem to be only the host with a little of the guest weren't counted.", "The potentials depend on a compound of which our lists have no measured structure. If it isn't really so stable, the defect would usually cost less."], "on HSE06": ["The defect's levels aren't settled, since at a charge of +4 a rearrangement reached the far half of the cell. Started from the same rearrangement, the perfect supercell gains nothing that matters in PBEsol, so the rearrangement is the defect's own, and reaches too far for this cell. The study goes on without counting those runs of the defect, so none of the numbers below is settled.", "Our DFT code then relaxed the perfect cell and ten of the defect's structures in HSE06, on the same lattice. The perfect cell's atoms moved by up to 0.04 Å, which gained 0.07 eV, and the defect's structures were given the same moves beforehand. The valence-band top and the gap of 3.92 eV are HSE06's by our DFT code for the crystal's own cell, whose atoms were relaxed likewise, but on a k-mesh and with its symmetry kept. That widened the gap by 0.04 eV.", "At each structure's end our DFT code searched for a lower electronic state, with the net spin free. The atoms were held in that search, so it can miss a state that is lower only once they have moved. For the states that count it found none more than 0.03 eV lower.", "At a charge of +5 the defect was also relaxed from the structure and spin that it has in DD-RSH-CAM, which gave the state that counts, whose gain on relaxing is from there.", "At a charge of 0, with two unpaired electrons and 84% of the atoms' spin on one Ru, it has 4 O at 2.02 to 2.06 Å, where Pb had 3 O at 2.40 Å (of which 1 O is now 3.43 Å away), and lies 1.4 Å off the site. At a charge of +1, with three unpaired electrons and 76% of the atoms' spin on one Ru, it has 4 O at 1.95 Å, where Pb had 3 O at 2.40 Å (of which 1 O is now 3.35 Å away), and lies 1.3 Å off the site. At a charge of −1, with one unpaired electron and 85% of the atoms' spin on one Ru, it has 4 O at 2.04 to 2.11 Å, where Pb had 3 O at 2.40 Å (of which 1 O is now 3.54 Å away), and lies 1.5 Å off the site. At a charge of −2, it has 4 O at 2.11 Å and 1 Pb at 2.56 Å, where Pb had 3 O at 2.40 Å (of which 3 O are now 3.65 to 4.36 Å away), and lies 2.0 Å off the site. At a charge of +4, it has 5 O at 1.60 to 1.91 Å, where Pb had 3 O at 2.40 Å, and lies 1.0 Å off the site, and one O atom has moved 2.8 Å towards the defect's site.", "The defect's own relaxation in HSE06 gained 0.10 eV at +5, 0.24 eV at +4, 0.10 eV at +3, 0.07 eV at +2, 0.08 eV at +1, 0.08 eV at 0, 0.09 eV at −1 and 0.09 eV at −2.", "At a charge of 0 the defect can capture a hole from the valence-band top, which frees 1.97 eV. Its luminescence isn't settled, since its levels aren't, so these numbers are only for information. The atoms then move, by 3.5 amu^½ Å in mass-weighted distance, and give 1.07 eV to phonons, so the emission peaks at 0.91 eV. Of that relaxation, 0.32 eV is the correction for the cell's size, mostly for the ions' polarisation beyond it. The motion and its forces are only those within the cell. By the forces that set off that motion, the phonons' mean energy is 46 meV, and so the Huang–Rhys factor is 23. That makes the band 0.52 eV wide at half its height in the cold, and 0.62 eV at 300 K. The two states' parabolas cross 0.19 eV up, which is the classical barrier to capture without light. Any error in HSE06's gap passes into these energies.", "At a charge of +4, +2 and 0 at least one starting structure didn't settle, or moved atoms too far out for this cell, and is left out. Where Ru has a partly filled d or f shell, its levels are less sure, since its starting structures and spins come from semilocal functionals, and a hybrid too can misplace such a shell. That near the valence-band top, and at so high a charge, (+5/+4) may not lie in the gap at all, given the error of the correction for the cell's size. At a charge of +5 the correction for the cell's size is 0.0 eV. It takes the charge as a point, and hasn't been tested here at so high a charge, so what rests on that state is less sure than usual. The search stops at a charge of +5, though the defect may have more electrons to lose. So a level may be missing where the Fermi level is low. Runs beyond it were made, but some didn't settle or moved atoms too far out for this cell.", "These further numbers aren't settled. Another state at a charge of +4 isn't counted, since a rearrangement reached the far half of the cell before the hybrid's own relaxation."], "on DD-RSH-CAM": ["The defect's levels aren't settled, since at a charge of +4 a rearrangement reached the far half of the cell. Started from the same rearrangement, the perfect supercell gains nothing that matters in PBEsol, so the rearrangement is the defect's own, and reaches too far for this cell. The study goes on without counting those runs of the defect, so none of the numbers below is settled.", "Our DFT code then relaxed the perfect cell and ten of the defect's structures in DD-RSH-CAM, on the same lattice. The perfect cell's atoms moved by up to 0.06 Å, which gained 0.17 eV, and the defect's structures were given the same moves beforehand. The valence-band top and the gap of 4.42 eV are DD-RSH-CAM's by our DFT code for the crystal's own cell, whose atoms were relaxed likewise, but on a k-mesh and with its symmetry kept. That widened the gap by 0.05 eV. DD-RSH-CAM's share of exact exchange falls from 100% at short range to 16% at long range, which is the inverse of the crystal's electronic permittivity, and is half way between at 0.3 Å. Where a band edge is made of d levels whose shell isn't full, DD-RSH-CAM's gap can be far too wide: by 1 to 3 eV in the monoxides from MnO to NiO (Liu et al., 2020, J. Phys.: Condens. Matter 32, 015502). In our tests it is 0.7 eV too wide in TiO₂, whose shell is empty, and in LiCoO₂, whose cobalt has no moment, it is 6.5 eV where HSE06 gives 4.2.", "At each structure's end our DFT code searched for a lower electronic state, with the net spin free. The atoms were held in that search, so it can miss a state that is lower only once they have moved. For the states that count it found none more than 0.03 eV lower.", "At a charge of +5 the defect was also relaxed from the structure and spin that it has in HSE06, which gave no clearly lower state that it holds tightly.", "It takes more than one electron at once (negative U), and there the charge +3 lies 0.33 eV higher and +2 lies 0.18 eV higher. (+1/0) lies 2.28 eV above the valence-band top and 2.13 eV below the conduction-band bottom. (0/−1) lies 2.90 eV above the valence-band top and 1.52 eV below the conduction-band bottom. (−1/−2) lies 3.45 eV above the valence-band top and 0.97 eV below the conduction-band bottom.", "That puts (+5/+4) 3.80 eV, (+4/+2) 2.79 eV, (+2/+1) 2.72 eV, (+1/0) 1.89 eV, (0/−1) 1.57 eV and (−1/−2) 1.12 eV below HSE06's conduction-band bottom.", "At a charge of 0, with two unpaired electrons and 87% of the atoms' spin on one Ru, it has 4 O at 2.02 to 2.05 Å, where Pb had 3 O at 2.38 Å (of which 1 O is now 3.37 Å away), and lies 1.3 Å off the site. At a charge of +1, with three unpaired electrons and 79% of the atoms' spin on one Ru, it has 4 O at 1.95 Å, where Pb had 3 O at 2.38 Å (of which 1 O is now 3.34 Å away), and lies 1.3 Å off the site. At a charge of −1, with one unpaired electron and 86% of the atoms' spin on one Ru, it has 4 O at 2.05 to 2.10 Å, where Pb had 3 O at 2.38 Å (of which 1 O is now 3.52 Å away), and lies 1.5 Å off the site. At a charge of −2, it has 4 O at 2.11 Å and 1 Pb at 2.56 Å, where Pb had 3 O at 2.38 Å (of which 3 O are now 3.65 to 4.37 Å away), and lies 2.1 Å off the site. At a charge of +4, it has 5 O at 1.58 to 1.90 Å, where Pb had 3 O at 2.38 Å, and lies 1.0 Å off the site, and one O atom has moved 2.8 Å towards the defect's site.", "The defect's own relaxation in DD-RSH-CAM gained 1.06 eV at +5, 0.57 eV at +4, 0.27 eV at +3, 0.21 eV at +2, 0.18 eV at +1, 0.18 eV at 0, 0.19 eV at −1 and 0.20 eV at −2.", "At a charge of 0 the defect can capture a hole from the valence-band top, which frees 2.28 eV. Its luminescence isn't settled, since its levels aren't, so these numbers are only for information. The atoms then move, by 3.5 amu^½ Å in mass-weighted distance, and give 1.10 eV to phonons, so the emission peaks at 1.19 eV. Of that relaxation, 0.32 eV is the correction for the cell's size, mostly for the ions' polarisation beyond it. The motion and its forces are only those within the cell. By the forces that set off that motion, the phonons' mean energy is 46 meV, and so the Huang–Rhys factor is 24. That makes the band 0.53 eV wide at half its height in the cold, and 0.63 eV at 300 K. The two states' parabolas cross 0.32 eV up, which is the classical barrier to capture without light. Any error in DD-RSH-CAM's gap passes into these energies.", "At a charge of +4, +2 and 0 at least one starting structure didn't settle, or moved atoms too far out for this cell, and is left out. Where Ru has a partly filled d or f shell, its levels are less sure, since its starting structures and spins come from semilocal functionals, and a hybrid too can misplace such a shell. At a charge of +5 the correction for the cell's size is 0.1 eV. It takes the charge as a point, and hasn't been tested here at so high a charge, so what rests on that state is less sure than usual. The search stops at a charge of +5, though the defect may have more electrons to lose. So a level may be missing where the Fermi level is low. Runs beyond it were made, but some didn't settle or moved atoms too far out for this cell.", "These further numbers aren't settled. Another state at a charge of +4 isn't counted, since a rearrangement reached the far half of the cell before the hybrid's own relaxation. If it is counted, then by DD-RSH-CAM's own states, at +5, +4, +3, +2, +1, 0, −1 and −2, (+5/+4) lies 0.19 eV above the valence-band top, and (+4/+1) lies 1.20 eV above the valence-band top."]}, "run_times": ["HSE06 single point, with a search for lower states, in our DFT code, 2 runs (60 atoms): 232 to 1,509 s each on 8 vCPUs (AMD EPYC).", "HSE06 relaxation, with a search for lower states, in our DFT code, 11 runs (60 atoms): 218 to 2,825 s each on 8 vCPUs (AMD EPYC, Intel Xeon).", "HSE06 band edges of the host in our DFT code (10 atoms): 26 s on 16 vCPUs (AMD EPYC).", "HSE06 relaxation of the host's own cell in our DFT code (10 atoms): 149 s on 8 vCPUs (Intel Xeon).", "HSE06 band edges of the host in our DFT code (10 atoms): 80 s on 8 vCPUs (Intel Xeon).", "DD-RSH-CAM single point, with a search for lower states, in our DFT code, 2 runs (60 atoms): 562 to 2,212 s each on 8 vCPUs (AMD EPYC, Intel Xeon).", "DD-RSH-CAM relaxation, with a search for lower states, in our DFT code, 12 runs (60 atoms): 348 to 3,642 s each on 8 vCPUs (AMD EPYC, Intel Xeon).", "DD-RSH-CAM band edges of the host in our DFT code (10 atoms): 46 s on 16 vCPUs (AMD EPYC).", "DD-RSH-CAM relaxation of the host's own cell in our DFT code (10 atoms): 126 s on 8 vCPUs (AMD EPYC).", "DD-RSH-CAM band edges of the host in our DFT code (10 atoms): 94 s on 8 vCPUs (AMD EPYC)."]}